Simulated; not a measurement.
{"formula": "DyFe6Ga6", "space_group": "Immm", "property": "magnetic moments under pressure", "method": {"name": "r²SCAN, from cells of slightly less and more volume with the shape and atoms relaxed, at 0 K", "program": "our DFT code", "known_error": "In our tests of r²SCAN on three strongly magnetic metals, the net moment's fall with pressure was within 12% of the measured one in two of them, but three times too small in YFe₂, and in 29 crystals whose d ln m/d ln V was 1 or more, another meta-GGA found no magnetic order in half, and typically differed by a factor of two in the rest; none of those tests used our PAW files with 4f in the core."}, "notes": ["The remaining notes are on the crystal's structure and ground state.", "Dy is calculated as trivalent, with its 4f electrons held in the core, so their moment and levels are left out. Its PAW file is pslibrary's, regenerated with an added f projector that was set by agreement with VASP.", "r²SCAN can give a metal moments that are too large, or that the real one lacks, and can choose the wrong order."], "structure": {"cell": {"a": 5.006, "b": 8.55, "c": 8.612}, "sites": [["Dy", "2a", 0, 0, 0], ["Fe", "4h", 0, 0.2579, 0.5], ["Fe", "8k", 0.25, 0.25, 0.25], ["Ga", "4g", 0, 0.3335, 0], ["Ga", "4i", 0, 0, 0.3456], ["Ga", "4j", 0.5, 0, 0.1878]], "relaxed_in": "r²SCAN", "starting_structure": "a calculated one from the Materials Project"}, "values": {"log_moment_slope_with_log_volume": 1.14, "hydrostatic_bulk_modulus_GPa": 123}, "ground_state": {"method": "r²SCAN", "program": "our DFT code", "energy_above_hull_meV_per_atom": 0, "magnetic_order_without_4f_moments": "ferromagnetic"}, "notes_on_the_results": {"notes": ["With 2% less and more volume (steps of 0.02 in ln V), and the shape and atoms relaxed, in the same magnetic order, the pressure changes by +2.65 and −2.29 GPa, which is a bulk modulus of 123 GPa. Each 1% of volume changes a by 0.32%, b by 0.35% and c by 0.33%.", "The integral of the spin density's size, which is 1.28 μB per atom, changes by −2.11% when squeezed and by +2.45% when stretched, so d ln m/d ln V is 1.14. The net moment changes by −0.159 and +0.225 μB per formula unit."]}, "run_times": {"this_property": ["Our DFT code, r²SCAN relaxation in a fixed cell, 6 runs (13 atoms, 500 k-points, spin-polarised): from 25 s (1 step) to 63 s (4 steps) on 16 vCPUs, summing to 3.7 min."]}}